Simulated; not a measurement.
{"formula": "CaNi", "space_group": "Pnma", "property": "electric field gradients and quadrupole couplings", "method": {"name": "r²SCAN", "program": "our DFT code", "known_error": "In our tests on 74 crystals, 83 quadrupole couplings of various elements lay typically 10% from the measured ones, and within 25% four times in five, though small ones can be far off."}, "notes": ["The gradients are for atoms at rest. Vzz is the tensor's principal value of largest size. A coupling is the size of eQVzz/h, for the isotope's tabulated quadrupole moment Q (Stone, IAEA, INDC(NDS)-0833, 2021).", "The gradient at Ni is less sure than the known error says. In our repeats of gradients over 0.3 × 10²¹ V/m² that passed our other checks, our DFT code's and VASP's sizes differed by over a quarter at 17 of 48 sites of Ni and 12 of 44 of Ir, against 4% of all others."], "caution": "Some of these results are doubtful; see the notes after them.", "values": {"sites": {"Ca": {"Vzz_1e21_V_per_m2": -2.62, "asymmetry": 0.19, "Vzz_axis": "towards a neighbouring Ni", "isotope": "43Ca", "quadrupole_coupling_size_MHz": 2.58, "highest_NQR_line_MHz": 0.552}, "Ni": {"Vzz_1e21_V_per_m2": 2.51, "asymmetry": 0.11, "isotope": "61Ni", "quadrupole_coupling_size_MHz": 9.83, "highest_NQR_line_MHz": 4.92}}}, "structure": {"cell": {"a": 7.799, "b": 4.061, "c": 5.522}, "sites": [["Ca", "4c", 0.1789, 0.25, 0.1078], ["Ni", "4c", 0.0214, 0.25, 0.5776]], "relaxed_in": "r²SCAN", "starting_structure": "a calculated one from the Alexandria database"}, "ground_state": {"method": "r²SCAN", "program": "our DFT code", "energy_above_hull_meV_per_atom": 44, "magnetic_order": "none"}, "notes_on_the_results": {"notes": ["At Ni, a coarser mesh of k-points may change the gradient by up to a quarter, or by 0.04 × 10²¹ V/m² where it is small.", "The remaining notes are on the crystal's structure and ground state.", "The crystal lies 44 meV per atom above another structure of this formula, one from Alexandria in space group R-3m."]}, "run_times": {"this_property": ["Our DFT code, r²SCAN single point with electric field gradients, 2 runs (8 atoms): 20 s (1,056 k-points) and 30 s (2,288 k-points) on 16 vCPUs (Intel Xeon)."]}}